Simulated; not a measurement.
{"formula": "Cs2BiSb2", "space_group": "Fmmm", "property": "orbital make-up of the electronic states", "method": {"name": "r²SCAN+rVV10, with Löwdin's projections of the states", "program": "our DFT code", "known_error": "In our tests on 61 crystals, our DFT code and VASP agreed within 0.05 eV on a centre and 1 point on a share nine times in ten, but another choice of orbitals often changes a share by 10 to 60% of itself, and typically moves a centre by 0.1 eV, or by 0.3 for an early metal's d and 0.7 for a metal's p."}, "notes": ["Our DFT code projects the states on free atoms' orbitals, made orthogonal by Löwdin's method, and our own script averages over energy, so counts and shares are approximate.", "A shell's centre is the mean energy of the middle 80% of its filled states, over all its element's atoms, and its marks are the means around their 10% and 90% points. Its count includes its share of the bonds, so a formally empty shell has one too.", "Energies are from the valence-band top, and states are counted down to −17 eV. A shell may have gaps between its marks, so its centre is a mean and needn't be a level. Weight in a distant band can pull a mark far out, and the centre too.", "The shares of the highest filled and the lowest empty state are means over any states that are degenerate with them. Those within 0.3 eV can differ, since a flatter band nearby can outweigh that state.", "The rest of the states lies in shells that aren't named, such as most elements' outer s, or in no orbital, as between the atoms. Most metals' empty p shells aren't projected on, so their neighbours' counts and shares take in part of that weight.", "The empty d shell of Cs isn't projected on, so the other atoms' shares take in part of that weight.", "These states are calculated without spin–orbit coupling, which would split Bi 6p, Cs 5p and Sb 5p.", "The remaining notes are on the crystal's structure and ground state.", "Without spin–orbit coupling, the gap in r²SCAN+rVV10 of a compound of Pb, Bi or Po can be far wider than the real one, as it is in PbTe and Bi₂Te₃."], "structure": {"cell": {"a": 9.906, "b": 11.638, "c": 16.482}, "sites": [["Cs", "8f", 0.25, 0.25, 0.25], ["Cs", "8h", 0, 0.2508, 0], ["Bi", "8i", 0, 0, 0.3273], ["Sb", "16n", 0.2494, 0, 0.416]], "relaxed_in": "r²SCAN+rVV10", "starting_structure": "a calculated one, made by putting other elements into a structure from the Materials Project or the Crystallography Open Database and relaxing it with the learned potential PET-OMat"}, "values": {"filled_shells": {"Cs 5p": {"electrons_per_atom": 6.0, "centre_eV": -9.63, "lower_mark_eV": -9.9, "upper_mark_eV": -9.3}, "Bi 6s": {"electrons_per_atom": 1.8, "centre_eV": -10.98, "lower_mark_eV": -12.0, "upper_mark_eV": -7.2}, "Bi 6p": {"electrons_per_atom": 3.6, "centre_eV": -2.19, "lower_mark_eV": -6.2, "upper_mark_eV": -0.7}, "Sb 5s": {"electrons_per_atom": 1.7, "centre_eV": -8.99, "lower_mark_eV": -11.4, "upper_mark_eV": -5.9}, "Sb 5p": {"electrons_per_atom": 3.7, "centre_eV": -2.22, "lower_mark_eV": -6.0, "upper_mark_eV": -0.7}}, "shares_within_0.3_eV_of_the_valence_band_top_percent": {"Sb 5p": 93, "Bi 6p": 1, "the rest": 6}, "shares_within_0.3_eV_of_the_conduction_band_bottom_percent": {"Sb 5p": 57, "Bi 6p": 28, "Sb 5s": 2, "Bi 6s": 1, "the rest": 12}, "shares_of_the_highest_filled_state_percent": {"Sb 5p": 97, "the rest": 3}, "shares_of_the_lowest_empty_state_percent": {"Sb 5p": 70, "Bi 6p": 21, "the rest": 9}}, "ground_state": {"method": "r²SCAN+rVV10", "program": "our DFT code", "energy_above_hull_meV_per_atom": 30, "magnetic_order": "none"}, "notes_on_the_results": {"notes": ["The highest energy at which Cs 5p holds most of the states is −8.91 eV, and the next band begins 0.50 eV above that."]}, "run_times": {"this_property": ["Our DFT code, r²SCAN+rVV10 single point with density of states (10 atoms, 5×5×5 k-mesh, 8×8×8 k-mesh for the density of states): 53 s on 16 vCPUs (Intel Xeon)."]}}